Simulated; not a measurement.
{"formula": "NH4VO(PO4)·H2O", "space_group": "P2_1", "property": "dielectric response", "method": {"name": "r²SCAN+U+rVV10 (U = 1 eV on V) finite displacements for the vibrations and the Born charges, by forces and Berry phases, and HSE06 perturbation theory for the electronic permittivity, at 0 K, in its magnetic order", "program": "dft", "known_error": "In our tests of this method on magnetic insulators in which HSE06 gave a value, most of them with a U, the electronic permittivity was typically 5% from the measured one (12 crystals, whose mean errors reached 10%), and the static one typically 7% (15, many measured at room temperature, whose mean errors reached 21%), but no tested crystal was molecular or hydrogen-bonded or was made of layers or chains."}, "notes": ["Perturbation theory here doesn't take r²SCAN with spin, so the electronic permittivity is HSE06's, on the same structure.", "Harmonic stretches of bonds to H lie several per cent above the real ones.", "Any group that turns in the real crystal, and would add to the static permittivity, is held here in one orientation.", "The indices and the reflectance, at normal incidence, hold well below the gap and above the vibrations, and the polarisability is by Clausius and Mossotti's relation. A single permittivity is a mean over directions, and the single index and the reflectance follow from the mean electronic permittivity. The principal indices are listed lowest first, and the birefringence is their spread.", "Tensors have x along a and y in the plane of a and b, and a Born tensor is that of the atom at its site's listed position, with a row for each direction of the field. An element's sites are numbered in the structure's order.", "The listed frequencies are harmonic, at Γ and transverse, with each degenerate set given once. Stability away from Γ wasn't calculated.", "The static permittivity is for a cell that keeps its shape, so it leaves out any part from a piezoelectric strain.", "The remaining notes are on the crystal's structure and ground state.", "r²SCAN+U+rVV10 can choose the wrong magnetic order, or give one to a crystal that really has none.", "A U can give moments to a compound with one d electron that really has none, as it does the metal SrVO₃, and VO₂, whose ions really pair."], "caution": "The crystal's structure or ground state is in some doubt; see the notes after the results.", "structure": {"cell": {"a": 7.666, "b": 4.715, "c": 8.42, "beta": 117.31}, "sites": [["N", "2a", 0.1391, 0, -0.1332], ["H", "2a", 0.0676, 0.0411, 0.419], ["H", "2a", 0.0128, 0.9752, 0.7514], ["H", "2a", 0.1316, 0.18, -0.0665], ["H", "2a", 0.1573, 0.8212, -0.0542], ["H", "2a", 0.243, 0.9339, 0.3807], ["H", "2a", 0.2566, 0.0206, 0.8392], ["V", "2a", 0.3534, 0.4099, 0.5885], ["P", "2a", 0.3867, 0.4648, 0.2198], ["O", "2a", 0.1915, 0.5098, 0.0603], ["O", "2a", 0.1812, 0.1007, 0.4019], ["O", "2a", 0.155, 0.5457, 0.5769], ["O", "2a", 0.3923, 0.5987, 0.396], ["O", "2a", 0.4371, 0.1483, 0.2463], ["O", "2a", 0.4418, 0.133, 0.7852]], "relaxed_in": "r²SCAN+U+rVV10 (U = 1 eV on V)", "starting_structure": "a measured one from the Crystallography Open Database"}, "values": {"static_permittivity": 6.07, "electronic_permittivity": 2.71, "ionic_permittivity": 3.35, "refractive_index": 1.65, "principal_refractive_indices": [1.588, 1.665, 1.688], "birefringence": 0.099, "reflectance_below_the_gap": 0.06, "electronic_polarisability_Å3_per_formula_unit": 11.7, "static_permittivity_tensor": [[6.24, 0, 0.13], [0, 6.5, 0], [0.13, 0, 5.47]], "electronic_permittivity_tensor": [[2.84, 0, 0.06], [0, 2.77, 0], [0.06, 0, 2.53]], "born_charges_e": [{"site": "N", "mean": -0.76, "tensor": [[-0.66, -0.04, 0.07], [-0.1, -0.92, 0.07], [0.2, 0.08, -0.71]]}, {"site": "H1", "mean": 0.79, "tensor": [[1.67, 0.04, 0.04], [0.26, 0.35, -0.08], [0.08, -0.05, 0.35]]}, {"site": "H2", "mean": 0.37, "tensor": [[0.42, 0.01, 0.12], [0.02, 0.3, 0.06], [0.1, 0.04, 0.4]]}, {"site": "H3", "mean": 0.57, "tensor": [[0.31, 0.02, 0.01], [-0.07, 0.8, 0.36], [0, 0.54, 0.61]]}, {"site": "H4", "mean": 0.65, "tensor": [[0.26, -0.02, 0], [0.1, 0.98, -0.49], [-0.03, -0.68, 0.71]]}, {"site": "H5", "mean": 0.55, "tensor": [[0.55, -0.31, -0.05], [-0.34, 0.77, -0.04], [-0.06, 0.01, 0.34]]}, {"site": "H6", "mean": 0.55, "tensor": [[0.99, 0.17, -0.24], [0.21, 0.3, -0.02], [-0.4, -0.06, 0.36]]}, {"site": "V", "mean": 3.39, "tensor": [[3.81, -0.1, 0.27], [0.14, 3.6, -0.08], [0.11, -0.17, 2.75]]}, {"site": "P", "mean": 3.54, "tensor": [[2.99, -0.36, -0.13], [0.46, 4.12, 0.05], [0.63, -0.04, 3.53]]}, {"site": "O1", "mean": -1.66, "tensor": [[-1.26, 0.14, -0.34], [-0.03, -1.65, 0.12], [-0.63, 0.2, -2.07]]}, {"site": "O2", "mean": -1.18, "tensor": [[-1.49, -0.06, -0.17], [-0.06, -1.22, -0.26], [-0.16, -0.22, -0.84]]}, {"site": "O3", "mean": -1.51, "tensor": [[-2.9, 0.6, -0.19], [0.55, -0.93, 0.07], [-0.13, 0.07, -0.71]]}, {"site": "O4", "mean": -1.82, "tensor": [[-1.77, -0.16, 0.9], [-0.27, -1.69, -0.05], [0.59, -0.07, -2.0]]}, {"site": "O5", "mean": -1.77, "tensor": [[-1.18, 0.71, -0.34], [0.65, -2.84, 0.74], [-0.4, 0.61, -1.31]]}, {"site": "O6", "mean": -1.7, "tensor": [[-1.75, 0.31, 0.05], [0.59, -1.96, 0.64], [0.11, 0.48, -1.4]]}], "infrared_active_frequencies_cm-1": [73, 89, 112, 120, 134, 143, 146, 155, 166, 186, 201, 203, 213, 215, 226, 237, 244, 248, 254, 262, 275, 294, 299, 301, 318, 324, 334, 336, 344, 365, 383, 404, 407, 413, 417, 422, 463, 466, 473, 487, 499, 516, 537, 552, 559, 591, 597, 656, 668, 699, 709, 858, 860, 889, 905, 962, 967, 973, 1002, 1027, 1039, 1156, 1183, 1444, 1447, 1458, 1460, 1530, 1531, 1597, 1615, 1727, 1733, 1736, 1742, 3004, 3014, 3177, 3185, 3211, 3215, 3304, 3326, 3529, 3530, 3536, 3536], "permittivity_that_each_adds": [0.01, 0.01, 0.07, 0.09, 0.01, 0.12, 0.02, 0.06, 0.11, 0.0, 0.02, 0.09, 0.2, 0.02, 0.07, 0.04, 0.16, 0.08, 0.27, 0.0, 0.02, 0.03, 0.08, 0.03, 0.13, 0.06, 0.03, 0.01, 0.1, 0.0, 0.01, 0.05, 0.03, 0.0, 0.03, 0.06, 0.0, 0.03, 0.01, 0.1, 0.04, 0.0, 0.05, 0.02, 0.1, 0.02, 0.0, 0.08, 0.08, 0.0, 0.11, 0.0, 0.02, 0.0, 0.12, 0.01, 0.01, 0.1, 0.0, 0.12, 0.0, 0.07, 0.01, 0.0, 0.01, 0.01, 0.0, 0.0, 0.01, 0.0, 0.0, 0.0, 0.0, 0.0, 0.0, 0.02, 0.01, 0.01, 0.0, 0.0, 0.02, 0.0, 0.03, 0.0, 0.01, 0.0, 0.0], "other_optical_frequencies_cm-1": [], "highest_polar_longitudinal_frequency_cm-1": 3549}, "ground_state": {"method": "r²SCAN+U+rVV10", "program": "dft", "energy_above_hull_meV_per_atom": 19, "magnetic_order": "ferromagnetic", "kind_of_order_is_decided_in_this_method": false}, "notes_on_the_results": {"notes": ["Of the 3.35 that the ions add to the mean permittivity, 0.27 comes from the vibration at 254 cm⁻¹ (kinetic energy 58% O, 14% N and 11% H). The lowest vibration that adds 0.1 or more is at 143 cm⁻¹ (82% O), and adds 0.12. The polar vibrations' mean frequency, weighted by what each adds and taken over inverse squares, is 265 cm⁻¹. That leaves out those under 120 cm⁻¹, which together add only 0.09.", "The lowest optical vibration's kinetic energy is 61% O, 17% P and 15% V, and the highest one's 93% H.", "For comparison, the crystal was relaxed again and calculated wholly in PBEsol, with a U of 2.4 eV on V, without dispersion forces. Its volume there is 10.1% larger. Its gap on the k-mesh is then 2.32 eV. That gives a mean electronic permittivity of 2.79 and a static one of 6.12, with the lowest vibration at 66 cm⁻¹. That relaxation, and any run in PBEsol with phonons or Berry phases, count in this record's times, but not in its values.", "The remaining notes are on the crystal's structure and ground state.", "The crystal's relaxation moved far from the starting structure.", "Its cell's a ends 13% longer than in the measured structure from which it began, which is beyond the usual error.", "The magnetic order is undecided, since the lowest states are too close to rank with confidence."]}, "run_times": {"this_property": ["r²SCAN+U+rVV10 finite-difference Γ-point phonons with their ground state (30 atoms, 60 k-points, spin-polarised): 18 min on 16 vCPUs (AMD EPYC).", "r²SCAN+U+rVV10 single point with Berry-phase polarisation, 91 runs (30 atoms, 96 k-points, spin-polarised): 15 to 52 s each on 16 vCPUs, summing to 37 min.", "HSE06 single point (30 atoms, 24 k-points, spin-polarised): 3.9 min on 16 vCPUs (AMD EPYC).", "HSE06 DFPT permittivity and Born charges with their ground state (30 atoms, 24 k-points, further k-points of its own for the field's response, spin-polarised): 11 min on 32 vCPUs (Intel Xeon).", "PBEsol+U single point, 2 runs (30 atoms, 45 k-points, spin-polarised): 18 to 28 s each on 4 vCPUs.", "PBEsol+U search for the lowest filling of the orbitals (30 atoms, 12 k-points, spin-polarised, light settings): 21 s on 4 vCPUs (Intel Xeon).", "PBEsol+U relaxation, 3 runs (30 atoms, spin-polarised): from 10 s (36 k-points, 2 steps) to 41 s (45 k-points, 14 steps) on 16 vCPUs (AMD EPYC), summing to 82 s.", "PBEsol+U single point with band energies, 2 runs (30 atoms, 140 k-points, spin-polarised): 40 s (bands at 66 k-points) and 49 s (bands at 94 k-points) on 16 vCPUs.", "PBEsol+U DFPT Γ-point phonons, permittivity and Born charges with their ground state (30 atoms, 50 k-points, further k-points of its own for the field's response, spin-polarised): 2.0 min on 16 vCPUs (AMD EPYC).", "Together these used 23 vCPU-hours."]}}